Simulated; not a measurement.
{"formula": "HgSe", "space_group": "F-43m", "property": "the optical frequencies, with the atoms that move in each", "method": {"name": "lattice dynamics at Γ, starting from the crystal as relaxed in OFR2", "program": "VASP 6.6.1", "run_in": "OFR2", "as_run": ["VASP calculated the vibrations at Γ from displacements in OFR2, for the relaxed crystal."], "in_general": "The harmonic frequencies at the zone centre of the primitive cell are calculated in the ground state's own method and magnetic order, for a metal or an insulator. They leave out the longitudinal shift, anharmonicity and the rest of the zone, so they can't show that a crystal is stable. Against 15 or more crystals' measurements, r²SCAN's and HSE06's highest frequency was typically 2 or 3% off, more if soft. Our DFT code gives the force constants, or VASP the forces on displaced atoms, from which our own scripts take them. The scripts impose the crystal's symmetry and the acoustic sum rule, and find the modes."}, "notes": ["VASP calculated the vibrations at Γ from displacements in OFR2, for the relaxed crystal."], "values": {"lowest_optical_vibration_at_Γ_in_cm⁻¹": 121, "highest_vibration_at_Γ_without_the_longitudinal_shift_in_cm⁻¹": 121}, "structure": {"cell": {"a": 6.141}, "sites": [["Hg", "4a", 0, 0, 0], ["Se", "4c", 0.25, 0.25, 0.25]], "relaxed_in": "OFR2", "starting_structure": "a measured one from the Crystallography Open Database"}, "notes_on_the_results": {"notes": ["Optical vibrations at Γ in cm⁻¹: 121 (×3). Its kinetic energy is 72% Se and 28% Hg.", "Each element's frequency in cm⁻¹, if one of its atoms moved in every primitive cell, all in step, with the other atoms held, as a root mean square over sites and directions: Hg 64 and Se 103. The root mean square of all the frequencies at Γ, with the three acoustic ones as zero, is 86 cm⁻¹."]}, "run_times": {"this_calculation": ["VASP, OFR2 forces in one displaced cell for Γ phonons, 2 runs (2 atoms, 15×15×15 k-mesh): 2.0 min each on 16 vCPUs (AMD EPYC)."]}}